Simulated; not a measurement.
{"series": "the step H in the O vacancy → the vacancy + H on a nearby anion, in a cell of charge +1, at the O vacancy of amorphous SiO₂ in a stack of amorphous ZrO₂ on amorphous SiO₂, by its depth at interface 1, amorphous ZrO₂ under amorphous SiO₂", "what_changes": "its depth, and with it the local bonds and strain, which differ from site to site", "about": "These values are gathered from the members' own records, and the series may have further members that aren't given here. A pair of members is compared in the methods that have both. The methods disagree on it if two put it in opposite orders, each by more than any stated margin, and it's otherwise too close to tell if one is within that margin. Signs are counted likewise. A percentage is null where the mean size is within the margin. Agreement between methods doesn't show that they're right.", "quantities": [{"quantity": "the barrier from the start, in eV", "methods_and_checks": ["Plane-wave PAW DFT, with waves that fade out about a cutoff of 510 eV and end at 561, the one k-point (¼, ¼, ¼) and 0.01 eV of Gaussian smearing. A learned potential proposed each route, and r²SCAN and HSE06 each relaxed its ends and its elastic band, unless a member's note says otherwise. The other hybrids are single points on HSE06's path, and the other functionals on r²SCAN's. Each member has its own lowest route, so the partner atoms can differ, as well as what the series changes. A route has a start and an end. Each is this route's own local minimum, with the reactants or the products side by side, and their lowest form can lie well under it. Against 10 measured activation energies of H₂'s reaction with dangling bonds and of the H's loss, with zero-point terms, HSE06 was 0.35 eV off on average (16% of their size). That missed our marks, but beat predicting no change between like cases. The others' mean misses were: HISS 0.36 eV (17%), r²SCAN 0.39 eV (18%). At the Si and Ge of a channel, its barriers counted from H₂ in the gas were on average 0.33 eV too low (21%), and its energies to free an H atom 0.48 eV too high (18%). Some of the measured barriers count from H₂ dissolved in the oxide, which could move that first error by 0.1 eV (6%) either way. Those are all in Si, SiGe, SiC or SiO₂, and no other material's, passivant's or step's energy was checked."], "members": [{"member": "at a depth of -0.3 Å (O71, which was bonded to one Si and one Zr)", "note": "In HSE06 and r²SCAN an atom over 5 Å away moves by over 0.4 Å between the ends, so the energies may include a change in the stack itself. The two paths differ in whether Zr10–O220 changes, so some of the functionals' spread may come from that.", "HSE06": 2.01, "HISS": 2.26, "r²SCAN": 2.09}, {"member": "at a depth of 0.8 Å (O83, which was bonded to two Si and one Zr)", "HSE06": 1.08, "HISS": 1.23, "r²SCAN": 1.1}, {"member": "at a depth of 1.5 Å (O44, which was bonded to one Si and one Zr)", "note": "In HSE06 and r²SCAN an atom over 5 Å away moves by over 0.4 Å between the ends, so the energies may include a change in the stack itself.", "HSE06": 2.52, "HISS": 2.75, "r²SCAN": 2.51}], "agreement": {"margin": 0.05, "all methods": {"on_each_member's_sign": {"agree": 3, "disagree": 0}, "on_each_pair's_order": {"agree": 3, "disagree": 0}}, "HISS against HSE06": {"on_each_member's_sign": {"agree": 3, "disagree": 0}, "on_each_pair's_order": {"agree": 3, "disagree": 0}, "mean_difference": 0.21, "mean_absolute_difference_as_percent_of_the_mean_size": 11.2, "mean_absolute_difference_in_changes_between_members_as_percent_of_their_mean_size": 6.9}, "r²SCAN against HSE06": {"on_each_member's_sign": {"agree": 3, "disagree": 0}, "on_each_pair's_order": {"agree": 3, "disagree": 0}, "mean_difference": 0.03, "mean_absolute_difference_as_percent_of_the_mean_size": 2.0, "mean_absolute_difference_in_changes_between_members_as_percent_of_their_mean_size": 6.3}}}, {"quantity": "the reverse barrier, in eV", "methods_and_checks": ["Plane-wave PAW DFT, with waves that fade out about a cutoff of 510 eV and end at 561, the one k-point (¼, ¼, ¼) and 0.01 eV of Gaussian smearing. A learned potential proposed each route, and r²SCAN and HSE06 each relaxed its ends and its elastic band, unless a member's note says otherwise. The other hybrids are single points on HSE06's path, and the other functionals on r²SCAN's. Each member has its own lowest route, so the partner atoms can differ, as well as what the series changes. A route has a start and an end. Each is this route's own local minimum, with the reactants or the products side by side, and their lowest form can lie well under it. Against 10 measured activation energies of H₂'s reaction with dangling bonds and of the H's loss, with zero-point terms, HSE06 was 0.35 eV off on average (16% of their size). That missed our marks, but beat predicting no change between like cases. The others' mean misses were: HISS 0.36 eV (17%), r²SCAN 0.39 eV (18%). At the Si and Ge of a channel, its barriers counted from H₂ in the gas were on average 0.33 eV too low (21%), and its energies to free an H atom 0.48 eV too high (18%). Some of the measured barriers count from H₂ dissolved in the oxide, which could move that first error by 0.1 eV (6%) either way. Those are all in Si, SiGe, SiC or SiO₂, and no other material's, passivant's or step's energy was checked."], "members": [{"member": "at a depth of -0.3 Å (O71, which was bonded to one Si and one Zr)", "note": "In HSE06 and r²SCAN an atom over 5 Å away moves by over 0.4 Å between the ends, so the energies may include a change in the stack itself. The two paths differ in whether Zr10–O220 changes, so some of the functionals' spread may come from that.", "HSE06": 0.17, "HISS": 0.18, "r²SCAN": 0.12}, {"member": "at a depth of 0.8 Å (O83, which was bonded to two Si and one Zr)", "HSE06": 1.71, "HISS": 1.87, "r²SCAN": 1.65}, {"member": "at a depth of 1.5 Å (O44, which was bonded to one Si and one Zr)", "note": "In HSE06 and r²SCAN an atom over 5 Å away moves by over 0.4 Å between the ends, so the energies may include a change in the stack itself.", "HSE06": 0.46, "HISS": 0.51, "r²SCAN": 0.43}], "agreement": {"margin": 0.05, "all methods": {"on_each_member's_sign": {"agree": 3, "disagree": 0}, "on_each_pair's_order": {"agree": 3, "disagree": 0}}, "HISS against HSE06": {"on_each_member's_sign": {"agree": 3, "disagree": 0}, "on_each_pair's_order": {"agree": 3, "disagree": 0}, "mean_difference": 0.0733, "mean_absolute_difference_as_percent_of_the_mean_size": 9.4, "mean_absolute_difference_in_changes_between_members_as_percent_of_their_mean_size": 9.7}, "r²SCAN against HSE06": {"on_each_member's_sign": {"agree": 3, "disagree": 0}, "on_each_pair's_order": {"agree": 3, "disagree": 0}, "mean_difference": -0.0467, "mean_absolute_difference_as_percent_of_the_mean_size": 6.0, "mean_absolute_difference_in_changes_between_members_as_percent_of_their_mean_size": 1.9}}}, {"quantity": "the reaction energy, in eV", "methods_and_checks": ["Plane-wave PAW DFT, with waves that fade out about a cutoff of 510 eV and end at 561, the one k-point (¼, ¼, ¼) and 0.01 eV of Gaussian smearing. A learned potential proposed each route, and r²SCAN and HSE06 each relaxed its ends and its elastic band, unless a member's note says otherwise. The other hybrids are single points on HSE06's path, and the other functionals on r²SCAN's. Each member has its own lowest route, so the partner atoms can differ, as well as what the series changes. A route has a start and an end. Each is this route's own local minimum, with the reactants or the products side by side, and their lowest form can lie well under it. Against 10 measured activation energies of H₂'s reaction with dangling bonds and of the H's loss, with zero-point terms, HSE06 was 0.35 eV off on average (16% of their size). That missed our marks, but beat predicting no change between like cases. The others' mean misses were: HISS 0.36 eV (17%), r²SCAN 0.39 eV (18%). At the Si and Ge of a channel, its barriers counted from H₂ in the gas were on average 0.33 eV too low (21%), and its energies to free an H atom 0.48 eV too high (18%). Some of the measured barriers count from H₂ dissolved in the oxide, which could move that first error by 0.1 eV (6%) either way. Those are all in Si, SiGe, SiC or SiO₂, and no other material's, passivant's or step's energy was checked."], "members": [{"member": "at a depth of -0.3 Å (O71, which was bonded to one Si and one Zr)", "note": "In HSE06 and r²SCAN an atom over 5 Å away moves by over 0.4 Å between the ends, so the energies may include a change in the stack itself. The two paths differ in whether Zr10–O220 changes, so some of the functionals' spread may come from that.", "HSE06": 1.84, "HISS": 2.07, "r²SCAN": 1.98}, {"member": "at a depth of 0.8 Å (O83, which was bonded to two Si and one Zr)", "HSE06": -0.63, "HISS": -0.64, "r²SCAN": -0.54}, {"member": "at a depth of 1.5 Å (O44, which was bonded to one Si and one Zr)", "note": "In HSE06 and r²SCAN an atom over 5 Å away moves by over 0.4 Å between the ends, so the energies may include a change in the stack itself.", "HSE06": 2.06, "HISS": 2.24, "r²SCAN": 2.08}], "agreement": {"margin": 0.05, "all methods": {"on_each_member's_sign": {"agree": 3, "disagree": 0}, "on_each_pair's_order": {"agree": 3, "disagree": 0}}, "HISS against HSE06": {"on_each_member's_sign": {"agree": 3, "disagree": 0}, "on_each_pair's_order": {"agree": 3, "disagree": 0}, "mean_difference": 0.133, "mean_absolute_difference_as_percent_of_the_mean_size": 9.3, "mean_absolute_difference_in_changes_between_members_as_percent_of_their_mean_size": 8.9}, "r²SCAN against HSE06": {"on_each_member's_sign": {"agree": 3, "disagree": 0}, "on_each_pair's_order": {"agree": 3, "disagree": 0}, "mean_difference": 0.0833, "mean_absolute_difference_as_percent_of_the_mean_size": 5.5, "mean_absolute_difference_in_changes_between_members_as_percent_of_their_mean_size": 4.5}}}]}